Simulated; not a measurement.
{"formula": "Ag2TiI6O18", "space_group": "R-3", "property": "electric field gradients and quadrupole couplings", "method": {"name": "r²SCAN", "program": "dft", "known_error": "In our tests on 74 crystals, 83 quadrupole couplings of various elements lay typically 10% from the measured ones, and within 25% four times in five, though small ones can be far off."}, "notes": ["The gradients are for atoms at rest. Vzz is the tensor's principal value of largest size. A coupling is the size of eQVzz/h, for the isotope's tabulated quadrupole moment Q (Stone, IAEA, INDC(NDS)-0833, 2021). A site's number counts its element's sites in the structure's order.", "Spin–orbit coupling is left out, which can move the gradients at and beside I. In our tests it moved some heavy elements' by next to nothing, and Bi's in Bi₂Se₃ by over half.", "The remaining notes are on the crystal's structure and ground state.", "r²SCAN puts Cu's and Ag's filled d levels too high, so such a compound's gap is typically 0.8 to 1.5 eV too narrow, and can close.", "With spin–orbit coupling a gap in r²SCAN is usually too narrow, so it needn't be nearer the real one than the gap without."], "structure": {"cell": {"a": 10.895, "c": 11.394}, "sites": [["Ag", "6c", 0, 0, 0.3159], ["Ti", "3a", 0, 0, 0], ["I", "18f", 0.005, 0.397, 0.7735], ["O", "18f", 0.0721, 0.5767, 0.3585], ["O", "18f", 0.0773, 0.5518, 0.112], ["O", "18f", 0.0818, 0.1675, 0.101]], "relaxed_in": "r²SCAN", "starting_structure": "a measured one from the Crystallography Open Database"}, "values": {"sites": {"Ag": {"Vzz_1e21_V_per_m2": 5.85, "asymmetry": 0.0}, "Ti": {"Vzz_1e21_V_per_m2": 0.57, "asymmetry": 0.0, "isotope": "49Ti", "quadrupole_coupling_size_MHz": 3.43, "highest_NQR_line_MHz": 0.735}, "I": {"Vzz_1e21_V_per_m2": -57.7, "asymmetry": 0.38, "Vzz_axis": "at 52° to its shortest bond (to O)", "isotope": "127I", "quadrupole_coupling_size_MHz": 960, "highest_NQR_line_MHz": 280}, "O1": {"Vzz_1e21_V_per_m2": 14.9, "asymmetry": 0.21, "isotope": "17O", "quadrupole_coupling_size_MHz": 9.22, "highest_NQR_line_MHz": 2.74}, "O2": {"Vzz_1e21_V_per_m2": 15.4, "asymmetry": 0.4, "isotope": "17O", "quadrupole_coupling_size_MHz": 9.51, "highest_NQR_line_MHz": 2.77}, "O3": {"Vzz_1e21_V_per_m2": 12.1, "asymmetry": 0.08, "isotope": "17O", "quadrupole_coupling_size_MHz": 7.5, "highest_NQR_line_MHz": 2.25}}}, "ground_state": {"method": "r²SCAN", "program": "dft", "energy_above_hull_meV_per_atom": 1, "magnetic_order": "none"}, "notes_on_the_results": {"notes": ["By Löwdin's projections, I's p orbital along the axis of Vzz holds 1.15 electrons, and the two across it 0.84 each on average. These counts move charge from anions to cations, so they compare only between sites with like neighbours, and to about 0.03 electron. In our tests such counts followed large changes of a gradient, but not always those of about 10%."]}, "run_times": {"this_property": ["r²SCAN single point with electric field gradients (27 atoms, 5×5×5 k-mesh): 11 s on 16 vCPUs (AMD EPYC).", "r²SCAN single point (27 atoms, 5×5×5 k-mesh): 16 s on 16 vCPUs (AMD EPYC).", "Together these used 7.2 vCPU-minutes."]}}